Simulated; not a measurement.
{"formula": "Mg2Ni12Si7", "space_group": "P-6", "property": "plasma frequency and Fermi velocity", "method": {"name": "r²SCAN", "program": "The DFT code and BoltzTraP2 26.3.1", "known_error": "In our tests on 28 metals, its plasma frequencies missed the measured ones by 13% in the median and were mostly too high, most of all in the magnets Fe and FeSn, at 1.7 and 2.6 times the measured."}, "notes": ["BoltzTraP2 interpolated the bands from 252 irreducible k-points. The sums over the Fermi surface are at 300 K, without spin–orbit coupling. The plasma frequency is Drude's, unscreened. All electrons are taken to have one mean free path λ, which isn't calculated. Correlations that make electrons heavier are left out."], "structure": {"cell": {"a": 9.138, "c": 3.504}, "sites": [["Mg", "1a", 0, 0, 0], ["Mg", "1d", "1/3", "2/3", 0.5], ["Ni", "3j", 0.107, 0.3928, 0], ["Ni", "3j", 0.3883, 0.2102, 0], ["Ni", "3k", 0.0456, 0.7672, 0.5], ["Ni", "3k", 0.5422, 0.1153, 0.5], ["Si", "1e", "2/3", "1/3", 0], ["Si", "3j", 0.0723, 0.6175, 0], ["Si", "3k", 0.2575, 0.0384, 0.5]], "relaxed_in": "r²SCAN", "starting_structure": "a calculated one from the Alexandria database"}, "values": {"plasma_frequency_eV": 2.66, "rms_fermi_velocity_1e5_m_per_s": 2.57, "resistivity_times_mean_free_path_1e-16_ohm_m2": 21.0, "lowest_plasma_frequency_eV": 2.66, "highest_plasma_frequency_eV": 2.67, "resistivity_times_mean_free_path_along_best_axis_1e-16_ohm_m2": 18.7, "resistivity_times_mean_free_path_along_worst_axis_1e-16_ohm_m2": 22.4}, "ground_state": {"method": "r²SCAN", "program": "dft", "energy_above_hull_meV_per_atom": 37, "magnetic_order": "none"}, "notes_on_the_results": {"notes": ["The plasma frequency is 2.67 eV in the ab plane and 2.66 along c, with a root mean square of 2.66. On their own k-mesh, these sums have 0.50 states per eV and atom at the Fermi level.", "The resistivity times λ is 22.4 × 10⁻¹⁶ Ω m² in the ab plane and 18.7 along c, with a harmonic mean of 21.0."]}, "run_times": {"this_property": ["r²SCAN single point with band energies, 5 runs (21 atoms, 275 k-points): from 17 s (bands at 35 k-points) to 65 s (bands at 320 k-points) on 16 vCPUs, summing to 3.6 min.", "BoltzTraP2, band interpolation and Boltzmann transport, 3 runs (21 atoms): from 4 s (7 bands, 35 irreducible k-points) to 4 s (9 bands, 252 irreducible k-points) on 4 vCPUs (AMD EPYC), summing to 12 s.", "Together these used 58 vCPU-minutes."]}}